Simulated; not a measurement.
{"formula": "KBr", "space_group": "Fm-3m", "property": "the elastic constants, and the bulk, shear and Young's moduli", "method": {"name": "small strains, starting from the crystal as relaxed in r²SCAN", "program": "VASP 6.6.1", "run_in": "r²SCAN", "as_run": ["VASP strained the relaxed crystal, in r²SCAN."], "in_general": "The cell is strained slightly along each independent direction, its atoms are relaxed, and the elastic constants are read from the stresses, in the ground state's own method and magnetic order. The moduli are Hill's means for a dense polycrystal at 0 K. They say how a perfect crystal gives at first, and nothing of when it yields or breaks. Our DFT code, VASP or ABINIT gives the forces and stresses, and our own scripts fit the constants to them. Outside our DFT code they also relax the atoms, and they correct VASP's stress for its cutoff."}, "notes": ["VASP strained the relaxed crystal, in r²SCAN."], "caution": "Some of these results are doubtful; see the notes after them.", "values": {"bulk_modulus_in_GPa": 16, "shear_modulus_in_GPa": 9, "Young's_modulus_in_GPa": 22}, "structure": {"cell": {"a": 6.603}, "sites": [["K", "4a", 0, 0, 0], ["Br", "4b", 0.5, 0.5, 0.5]], "relaxed_in": "r²SCAN", "starting_structure": "a measured one from the Crystallography Open Database"}, "notes_on_the_results": {"notes": ["Elastic constants in GPa (atoms relaxed under strains of about 1%): C₁₁ = 38.8, C₁₂ = 4.6, C₄₄ = 5.3.", "A polycrystal, by Hill's mean: bulk modulus 16.0 GPa, shear modulus 8.7 GPa, Young's modulus 22.0 GPa, Poisson's ratio 0.27. The crystal is so anisotropic that the mean is only a rough guide, since Reuss's and Voigt's bounds put the shear modulus between 7.3 and 10.0 GPa."]}, "run_times": {"this_calculation": ["The learned potential PET-OMat, finite-difference Hessian to precondition DFT's relaxation, 2 runs (2 atoms): 1 s each on 4 vCPUs (AMD EPYC).", "VASP, r²SCAN relaxation in a fixed cell for the elastic constants, 2 runs (2 atoms, 6×6×6 k-mesh, 1 step): 20 to 23 s each on 4 vCPUs (AMD EPYC).", "Together these used 3.0 vCPU-minutes."]}}